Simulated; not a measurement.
{"formula": "Ba3ZnON2", "space_group": "P4/mmm", "property": "point defect", "of": {"defect": "C on O's site"}, "method": {"name": "r²SCAN supercell at one k-point, searched from several starting structures in PBEsol, corrected for its size, and set against HSE06's band edges", "program": "VASP 6.6.1, with our DFT code for the band edges and the permittivity, and pydefect 0.10.1 for the correction", "known_error": "Twenty-four acceptors' levels were 0.26 eV from measured ones on average, and mostly too deep; formation energies were 0.5 eV off for Schottky and Frenkel pairs, nearly all in halides, and a like calculation of neutral oxygen vacancies was 0.8 eV off."}, "notes": ["Charges from 0 to −2 were calculated, in a supercell of 56 atoms whose images lie 11.6 Å apart. There, at one mean-value k-point, away from Γ, VASP relaxed nine defect structures with PBEsol, and then, with r²SCAN, the best at each charge that the defect held. A relaxation stops, often at its first step in the second functional, once it is predicted to gain under 4 meV more in the first or 8 meV in the second, and that gain is counted. One that runs out of steps may have up to 50 meV left. The size correction (after Kumagai and Oba) uses a static permittivity of 53 to 56 by axis.", "N₂ and O₂ are taken as no richer than at 1000 K and 1 bar, and all else is at 0 K.", "Each charge's spin was chosen at a k-point that splits degenerate levels, and in PBEsol unless another came close there, so a higher one may be the true one. Only the nearest neighbours are listed, so longer bonds may be left out."], "caution": "Some of these results are doubtful; see the notes after them.", "values": {"host_band_gap_eV": 1.29, "stable_charges": [0, -1], "further_charges_may_be_stable": true, "transition_levels": [{"charges": "0/-1", "above_valence_band_eV": 0.59, "below_conduction_band_eV": 0.7}], "formation_energy_with_fermi_level_at_valence_band_top_eV": {"0": 4.5, "-1": 5.09, "-2": 6.4}, "formation_energy_with_fermi_level_in_mid_gap_eV": 4.45, "growth_for_these_energies": {"favours_the_defect": "most", "chemical_potentials_from_elements_at_0_K_eV": {"C": -1.31, "O": -5.13}, "in_equilibrium_with": ["the phases into which the crystal would decompose, in its place", "solid BaO from the Materials Project", "solid Ba₂ZnN₂ from the Materials Project", "solid Ba₁₂N₇ from our own calculations", "solid BaZn₅ from the Materials Project", "solid BaCN₂ from our own calculations"]}, "unpaired_electrons": {"0": 2, "-1": 1}, "capture_of_a_carrier": {"charge_before": 0, "captures": "electron", "zero_phonon_line_eV": 0.7, "relaxation_energy_eV": 0.48, "mean_phonon_energy_meV": 29, "huang_rhys_factor": 16.8, "classical_barrier_to_nonradiative_capture_eV": 0.03, "emission_peak_if_radiative_eV": null, "emission_width_at_300_K_eV": null}}, "structure": {"cell": {"a": 4.107, "c": 9.167}, "sites": [["Ba", "1a", 0, 0, 0], ["Ba", "2h", 0.5, 0.5, 0.2818], ["Zn", "1b", 0, 0, 0.5], ["O", "1c", 0.5, 0.5, 0], ["N", "2g", 0, 0, 0.3011]], "relaxed_in": "r²SCAN", "starting_structure": "a calculated one from the Materials Project"}, "ground_state": {"method": "r²SCAN", "program": "our DFT code", "energy_above_hull_meV_per_atom": 9, "magnetic_order": "none"}, "notes_on_the_results": {"notes": ["Aligned by the mean electrostatic potential, HSE06's valence-band top lies 0.48 eV below r²SCAN's, and its conduction-band bottom 0.21 eV above r²SCAN's, whose gap is 0.60 eV with the supercell's settings. Unless it is said below, a deep level stays put while those edges move, so its depth changes by that edge's shift.", "At a charge of −1, with one unpaired electron and 62% of the atoms' spin on one C, it has 6 Ba at 2.60 to 2.97 Å, where O had 6 Ba at 2.58 to 2.90 Å. At a charge of 0, with two unpaired electrons and 73% of the atoms' spin on one C, it has 6 Ba at 2.72 to 3.02 Å, where O had 6 Ba at 2.58 to 2.90 Å.", "These energies put the crystal 9 meV per atom above its competing phases of other formulas, which is within the functional's error, so it is taken as level with them, which narrows the chemical potentials' range or fixes them.", "At a charge of 0 the defect can capture an electron from the conduction-band bottom, which frees 0.70 eV. The atoms then move, by 2.5 amu^½ Å in mass-weighted distance, and give 0.48 eV to phonons, so the emission peaks at 0.22 eV. Of that relaxation, 0.27 eV is the correction for the cell's size, mostly for the ions' polarisation beyond it. The motion and its forces are only those within the cell. By the forces that set off that motion, the phonons' mean energy is 29 meV, and so the Huang–Rhys factor is 17. That makes the band 0.28 eV wide at half its height in the cold, and 0.39 eV at 300 K. The two states' parabolas cross 0.03 eV up, which is the classical barrier to capture without light. Any error in HSE06's gap passes into these energies. Stiff modes rule the phonons' mean energy, so the Huang–Rhys factor is a lower bound. By these energies so much of what the capture frees goes to phonons that it would hardly give light, so its peak and width are only for information. In our tests in GaN, this method's emission peaks were 0.15 to 0.9 eV too low.", "No run was made at a positive charge, since the search stops where PBEsol shows no level of the defect's own for more holes, so such a state isn't ruled out.", "The remaining notes are on the crystal's structure and ground state.", "At its size, the gap in r²SCAN is typically 20 to 40% too narrow, by our tests, and can be under half the real one."]}, "run_times": {"this_property": ["Our DFT code, r²SCAN single point (7 atoms, 64 k-points): 7 s on 4 vCPUs (Intel Xeon).", "Our DFT code, HSE06 single point with band energies (7 atoms, 147 k-points, bands at 2 k-points): 57 s on 16 vCPUs (Intel Xeon).", "Our DFT code, r²SCAN single point with band energies (7 atoms, 128 k-points, bands at 4 k-points): 9 s on 4 vCPUs (Intel Xeon).", "Our DFT code, r²SCAN DFPT Γ-point phonons, permittivity and Born charges with their ground state (7 atoms, 256 k-points, further k-points of its own for the field's response): 50 s on 16 vCPUs (AMD EPYC).", "Our DFT code, r²SCAN DFPT Γ-point phonons with their ground state (7 atoms, 968 k-points): 51 s on 16 vCPUs (AMD EPYC).", "pydefect, finite-size charge corrections, 14 runs: 2 to 4 s each on 4 vCPUs (AMD EPYC), summing to 38 s.", "Its runs, timed or not, include those on the perfect crystal, and any on an element, but not those behind its hull of competing phases."]}}